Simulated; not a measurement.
{"material": "Au(111) on Ti-ended TiB₂(0001) (aluminium diboride structure)", "family": "metal films on borides", "design": {"metal": "Au(111)", "substrate": "TiB2(0001):Ti"}, "interface": "Au(111) on Ti-ended TiB₂(0001) (aluminium diboride structure)", "metal_structure": "fcc", "model": "A clean film on a clean face, at 0 K. It is strained to a common cell with at least six of its atoms to a layer, and never to a smaller one or a multiple of that, even where the two lattices match, so it usually meets the face at many different sites. The work of adhesion is the work to part them, or twice the metal's surface energy if that is less. The contact angle follows from it by the Young–Dupré equation.", "method": "r²SCAN+rVV10 with PAW at 450 eV, in the DFT code. The learned potential PET-MAD searched for the face's reconstruction and the film's placing, and DFT relaxed the lowest that it found, with the ceramic's lower half held and the film's outer layers rigid. There is no dipole correction. Each material's crystal and surface energy, and an insulator's band edges, were calculated once beforehand, and aren't among this design's timed runs.", "check_against_measurements": {"summary": "The work of adhesion was compared with published wetting, mostly read at second hand (Samsonov 1973, Passerone 2006 and 2007, and others). Nearly all is of liquid drops, whose works were divided by 0.78, the median ratio of the liquids' measured tensions to the calculated surface energies. On 18 pairs, changes were 1.21 J/m² off, against 1.36 for predicting none. All 18 were calculated to wet fully, though 13 were measured at over 90°, perhaps on oxidised faces. Each value is then twice the metal's surface energy, whatever the substrate. With one disputed pair, Cu on TiB₂, the method is no better than predicting no change. The height is unchecked. Those pairs are all on TiB₂, ZrB₂ and HfB₂, so the other borides are unchecked, as are films of Sb, Bi and compounds.", "properties": {"work of adhesion": {"bar": "missed, with an error in a change of 1.21 J/m² where at most 0.45 was allowed, and 55% of signs right where 80% were needed", "least_change_taken_as_resolved": "1.3 J/m²"}}}, "caution": "Some of these results are doubtful; see the notes after them.", "work_of_adhesion_J_per_m2": 2.45, "work_to_part_J_per_m2": 4.63, "work_to_part_before_sides_relax_J_per_m2": 4.92, "work_to_part_by_PET_MAD_J_per_m2": 4.12, "contact_angle_degrees": 0, "metal_surface_energy_J_per_m2": 1.22, "ceramic_surface_energy_mean_of_both_faces_J_per_m2": 4.68, "first_layer_above_highest_ceramic_atom_angstrom": 2.11, "first_layer_to_nearest_ceramic_atom": {"Au–Ti": {"least_angstrom": 2.68, "mean_angstrom": 2.73}, "Au–B": {"least_angstrom": 3.6, "mean_angstrom": 3.68}}, "area_angstrom2": 55.4, "film_principal_strains": [0.0425, 0.0425], "angle_as_laid_between_film_shortest_in_plane_bond_and_face_shortest_repeat_degrees": 21.8, "k_mesh": [4, 4, 1], "structure_relaxed_by_PET_MAD": {"cell_angstrom": [[-7.556, 2.618, 0.0], [-6.045, -5.235, 0.0], [0.0, 0.0, 28.28]], "elements": ["Ti", "Ti", "Ti", "Ti", "Ti", "Ti", "Ti", "B", "B", "B", "B", "B", "B", "B", "B", "B", "B", "B", "B", "B", "B", "Ti", "Ti", "Ti", "Ti", "Ti", "Ti", "Ti", "B", "B", "B", "B", "B", "B", "B", "B", "B", "B", "B", "B", "B", "B", "Ti", "Ti", "Ti", "Ti", "Ti", "Ti", "Ti", "B", "B", "B", "B", "B", "B", "B", "B", "B", "B", "B", "B", "B", "B", "Au", "Au", "Au", "Au", "Au", "Au", "Au", "Au", "Au", "Au", "Au", "Au", "Au", "Au", "Au", "Au", "Au", "Au", "Au", "Au", "Au", "Au", "Au", "Au", "Au", "Au", "Au", "Au"], "positions_angstrom": [[-10.581, -2.612, 13.453], [-9.053, -0.003, 13.451], [-7.556, -2.62, 13.459], [-6.041, 0.012, 13.442], [-4.538, -2.62, 13.44], [-3.015, 0.002, 13.443], [-7.556, 2.612, 13.444], [-4.532, 0.875, 11.868], [-9.066, -1.745, 11.872], [-7.556, -4.362, 11.869], [-6.045, -1.744, 11.868], [-12.09, -1.744, 11.868], [-3.021, -1.745, 11.867], [-7.555, 0.873, 11.867], [-9.067, -3.488, 11.889], [-7.554, -0.873, 11.889], [-6.046, -3.49, 11.888], [-4.532, -0.871, 11.887], [-10.577, -0.872, 11.889], [-1.51, -0.874, 11.887], [-6.044, 1.747, 11.886], [-10.578, -2.616, 10.265], [-9.066, 0.0, 10.265], [-7.556, -2.616, 10.266], [-6.044, 0.001, 10.265], [-4.534, -2.616, 10.265], [-3.022, 0.001, 10.265], [0.0, 0.001, 10.264], [-4.534, 0.872, 8.652], [-9.068, -1.745, 8.652], [-7.556, -4.363, 8.652], [-6.045, -1.745, 8.652], [-12.09, -1.745, 8.652], [-3.022, -1.745, 8.652], [-7.556, 0.872, 8.652], [-9.068, -3.49, 8.652], [-7.556, -0.872, 8.652], [-6.045, -3.49, 8.652], [-4.534, -0.872, 8.652], [-10.579, -0.872, 8.652], [-1.511, -0.872, 8.652], [-6.045, 1.745, 8.652], [-10.579, -2.618, 6.996], [-9.068, 0.0, 6.996], [-7.556, -2.618, 6.996], [-6.045, 0.0, 6.996], [-4.534, -2.618, 6.996], [-3.022, 0.0, 6.996], [0.0, 0.0, 6.996], [-4.534, 0.872, 5.5], [-9.068, -1.745, 5.5], [-7.556, -4.363, 5.5], [-6.045, -1.745, 5.5], [-12.09, -1.745, 5.5], [-3.022, -1.745, 5.5], [-7.556, 0.872, 5.5], [-9.068, -3.49, 5.5], [-7.556, -0.873, 5.5], [-6.045, -3.49, 5.5], [-4.534, -0.873, 5.5], [-10.579, -0.873, 5.5], [-1.511, -0.873, 5.5], [-6.045, 1.745, 5.5], [-9.053, 3.471, 15.603], [-13.606, 0.922, 15.563], [-16.638, 0.86, 15.61], [-18.085, -1.722, 15.578], [-15.082, 3.486, 15.621], [-10.577, 0.844, 15.531], [-12.138, -1.721, 15.592], [-7.776, 2.418, 18.037], [-10.607, 1.338, 18.167], [-13.4, 0.065, 18.129], [-16.288, -0.951, 18.035], [-13.048, 3.073, 18.093], [-15.778, 2.026, 18.06], [-10.964, -1.695, 18.088], [-6.069, 2.139, 20.412], [-8.876, 1.017, 20.412], [-11.682, -0.105, 20.412], [-14.489, -1.227, 20.412], [-11.251, 2.887, 20.412], [-14.057, 1.765, 20.412], [-16.864, 0.643, 20.412], [-9.523, 2.638, 22.78], [-12.33, 1.516, 22.78], [-15.137, 0.394, 22.78], [-17.943, -0.728, 22.78], [-14.705, 3.385, 22.78], [-9.955, -0.354, 22.78], [-12.762, -1.476, 22.78]]}, "structure_relaxed_by_DFT": {"cell_angstrom": [[-7.556, 2.618, 0.0], [-6.045, -5.235, 0.0], [0.0, 0.0, 28.28]], "elements": ["Ti", "Ti", "Ti", "Ti", "Ti", "Ti", "Ti", "B", "B", "B", "B", "B", "B", "B", "B", "B", "B", "B", "B", "B", "B", "Ti", "Ti", "Ti", "Ti", "Ti", "Ti", "Ti", "B", "B", "B", "B", "B", "B", "B", "B", "B", "B", "B", "B", "B", "B", "Ti", "Ti", "Ti", "Ti", "Ti", "Ti", "Ti", "B", "B", "B", "B", "B", "B", "B", "B", "B", "B", "B", "B", "B", "B", "Au", "Au", "Au", "Au", "Au", "Au", "Au", "Au", "Au", "Au", "Au", "Au", "Au", "Au", "Au", "Au", "Au", "Au", "Au", "Au", "Au", "Au", "Au", "Au", "Au", "Au", "Au", "Au"], "positions_angstrom": [[-10.587, -2.613, 13.43], [-9.056, -0.01, 13.426], [-7.563, -2.622, 13.437], [-6.042, 0.01, 13.417], [-4.544, -2.623, 13.417], [-3.019, -0.004, 13.421], [-7.561, 2.608, 13.421], [-4.534, 0.872, 11.868], [-9.069, -1.748, 11.872], [-7.559, -4.365, 11.87], [-6.048, -1.747, 11.869], [-12.093, -1.746, 11.868], [-3.023, -1.749, 11.867], [-7.557, 0.87, 11.867], [-9.069, -3.491, 11.894], [-7.555, -0.876, 11.892], [-6.049, -3.492, 11.892], [-4.534, -0.874, 11.889], [-10.58, -0.874, 11.892], [-1.512, -0.877, 11.89], [-6.045, 1.745, 11.889], [-10.579, -2.618, 10.269], [-9.068, -0.002, 10.269], [-7.558, -2.619, 10.269], [-6.045, -0.001, 10.268], [-4.535, -2.619, 10.268], [-3.023, -0.001, 10.269], [-0.001, -0.001, 10.268], [-4.534, 0.872, 8.652], [-9.068, -1.745, 8.652], [-7.556, -4.363, 8.652], [-6.045, -1.745, 8.652], [-12.09, -1.745, 8.652], [-3.022, -1.745, 8.652], [-7.556, 0.872, 8.652], [-9.068, -3.49, 8.652], [-7.556, -0.872, 8.652], [-6.045, -3.49, 8.652], [-4.534, -0.872, 8.652], [-10.579, -0.872, 8.652], [-1.511, -0.872, 8.652], [-6.045, 1.745, 8.652], [-10.579, -2.618, 6.996], [-9.068, 0.0, 6.996], [-7.556, -2.618, 6.996], [-6.045, 0.0, 6.996], [-4.534, -2.618, 6.996], [-3.022, 0.0, 6.996], [0.0, 0.0, 6.996], [-4.534, 0.872, 5.5], [-9.068, -1.745, 5.5], [-7.556, -4.363, 5.5], [-6.045, -1.745, 5.5], [-12.09, -1.745, 5.5], [-3.022, -1.745, 5.5], [-7.556, 0.872, 5.5], [-9.068, -3.49, 5.5], [-7.556, -0.873, 5.5], [-6.045, -3.49, 5.5], [-4.534, -0.873, 5.5], [-10.579, -0.873, 5.5], [-1.511, -0.873, 5.5], [-6.045, 1.745, 5.5], [-9.057, 3.458, 15.57], [-13.619, 0.938, 15.512], [-16.659, 0.842, 15.589], [-18.068, -1.727, 15.535], [-15.084, 3.468, 15.591], [-10.58, 0.811, 15.469], [-12.173, -1.729, 15.557], [-7.775, 2.419, 17.973], [-10.606, 1.366, 18.086], [-13.388, 0.037, 18.05], [-16.32, -0.946, 17.957], [-13.068, 3.066, 18.021], [-15.757, 2.028, 17.989], [-10.941, -1.643, 18.012], [-6.072, 2.139, 20.262], [-8.879, 1.017, 20.262], [-11.686, -0.105, 20.262], [-14.492, -1.227, 20.262], [-11.254, 2.887, 20.262], [-14.06, 1.765, 20.262], [-16.867, 0.643, 20.262], [-9.527, 2.637, 22.63], [-12.333, 1.516, 22.63], [-15.14, 0.394, 22.63], [-17.946, -0.728, 22.63], [-14.708, 3.385, 22.63], [-9.958, -0.354, 22.63], [-12.765, -1.476, 22.63]]}, "work_of_adhesion_is_capped": "The calculated work to part is larger than the metal's own work of cohesion, so the work of adhesion is the latter. The work to part is the interface's, and a margin of under about 0.1 J/m² doesn't settle which would break first.", "notes_on_the_results": {"known_limit": "The work to part is the strained film's, while the metal's surface energy is the unstrained one. The contact angle, the cap on the work of adhesion and any interface energy therefore mix the two, and may be biased where the strain changes the film's area by over 5%, as it does in this cell. The size of that bias wasn't calculated. ", "warnings": ["The first layer's atoms have moved sideways against one another by 1.0 Å in rms, so that layer has turned or rearranged under the rest of the film, and the results are for that structure. In PET-MAD this placing takes 4.12 J/m² to part, against a median of 4.12 for all 16."]}, "run_times": ["search of a film's placings with PET-MAD (91 atoms): 48 s on 16 vCPUs (Intel Xeon).", "r²SCAN+rVV10 relaxation of a slab, 5 runs (28 to 91 atoms): 23 to 548 s each on 16 vCPUs (AMD EPYC)."]}